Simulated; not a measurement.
{"formula": "MgRu2As2", "space_group": "I4/mmm", "property": "Mössbauer parameters", "of": {"nucleus": "99Ru"}, "method": {"name": "r²SCAN", "program": "dft", "known_error": "In our tests its isomer shifts missed 11 measured ones by 0.06 mm/s on average, of a range of 1.9."}, "notes": ["The parameters are for atoms at rest. Velocities are for the γ ray of 89.4 keV. The coupling is eQVzz, for the excited level's tabulated quadrupole moment Q of +231 mb (Stone, IAEA, INDC(NDS)-0833, 2021).", "The isomer shift is against Ru metal, from the density at the nucleus by a straight line that is fitted to the measured shifts of 11 sites. Four of those are complex ions, which we calculated in salts of our own choice. We haven't compared this nucleus's calculated couplings with measured ones."], "values": {"sites": {"Ru": {"isomer_shift_mm_per_s": -0.59, "quadrupole_coupling_mm_per_s": -0.06, "Vzz_1e21_V_per_m2": -0.76, "asymmetry": 0, "Vzz_axis": "along c"}}}, "structure": {"cell": {"a": 4.196, "c": 9.645}, "sites": [["Mg", "2a", 0, 0, 0], ["Ru", "4d", 0, 0.5, 0.25], ["As", "4e", 0, 0, 0.3716]], "relaxed_in": "r²SCAN", "starting_structure": "a calculated one from the Alexandria database"}, "ground_state": {"method": "r²SCAN", "program": "dft", "energy_above_hull_meV_per_atom": 96, "magnetic_order": "none"}, "notes_on_the_results": {"notes": ["By Löwdin's projections, Ru's d orbitals hold 7.68 electrons, and dxy + dx²−y² − (dxz + dyz)/2 − dz² is −0.29, with z along the axis of Vzz. These counts move charge from anions to cations, so they compare only between sites with like neighbours, and to about 0.03 electron. A positive imbalance makes Vzz more positive, but uneven p orbitals, which aren't counted, often outweigh it."]}, "run_times": {"this_property": ["r²SCAN single point with electric field gradients, 2 runs (5 atoms): 8 s (2,025 k-points) and 30 s (4,800 k-points) on 4 vCPUs.", "r²SCAN single point (5 atoms, 1,125 k-points): 6 s on 4 vCPUs (AMD EPYC).", "Together these used 2.9 vCPU-minutes."]}}